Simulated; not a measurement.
{"formula": "LuVO4", "space_group": "I4_1/amd", "property": "a U for most anions' p and metals' d shells, and the gap", "method": {"name": "ACBN0, starting from the crystal as relaxed in r²SCAN", "program": "Octopus 16.4; Quantum ESPRESSO 7.5", "run_in": "PBEsol+U by ACBN0", "as_run": ["Octopus calculated a U, less its J, for each shell below, from its own orbitals and occupations by ACBN0, self-consistently in PBEsol, without spin or spin–orbit coupling and with no atom moved."], "by_quantity": ["band gap: PBEsol with ACBN0's U's"], "in_general": "ACBN0 gives most anions' p shells and most metals' filled or filling d shells a U, from their Hartree–Fock energy, self-consistently in PBEsol without spin–orbit coupling. Its orbitals aren't orthogonalised, which can change gaps by 1 eV. A magnet starts from its ground state's order, and its orbitals' states aren't searched. On 67 crystals, four magnetic, our tests missed measured gaps by 0.5 eV on average, and by up to 2.4. Octopus calculates the U's and the bands, and Quantum ESPRESSO checks the gap with the same U's. Our own scripts read the gaps from them."}, "notes": ["Octopus calculated a U, less its J, for each shell below, from its own orbitals and occupations by ACBN0, self-consistently in PBEsol, without spin or spin–orbit coupling and with no atom moved.", "Hubbard U: V 3d 0.62 and O 2p 8.24 eV. No other shell gets one. A state counts towards a U by its share on that shell, so the U is smaller, often by half, where the shell's band mixes with another.", "The band edges were sought on the k-mesh, and at the ground state's own edges and nearest valleys.", "The 4f electrons of Lu are held in the core, so their levels are left out of the gap.", "The pseudopotential of Lu was made with PBE."], "structure": {"origin_choice": 2, "cell": {"a": 7.016, "c": 6.215}, "sites": [["Lu", "4a", 0, 0.75, 0.125], ["V", "4b", 0, 0.25, 0.375], ["O", "16h", 0, 0.0631, 0.1996]], "relaxed_in": "r²SCAN", "starting_structure": "a measured one from the Crystallography Open Database"}, "values": {"band_gap_by_ACBN0_in_eV": 3.85, "mean_U_of_the_most_electronegative_anion's_p_shell_by_ACBN0_in_eV": 8.2}, "notes_on_the_results": {"notes": ["Band gap: those U's give 3.85 eV (Quantum ESPRESSO, which checks it, gives 3.90 eV). It is direct. In plain PBEsol, on the same structure, the gap is 2.91 eV."]}, "run_times": {"this_calculation": ["Octopus, PBEsol ACBN0 self-consistent DFT+U ground state with a second run without U (12 atoms, 4×4×4 k-mesh, 36×36×36 real-space grid): 22 min on 16 vCPUs (AMD EPYC)."]}}